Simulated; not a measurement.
{"formula": "MgTi4InC2", "space_group": "P-6m2", "property": "Bader charges", "method": {"name": "r²SCAN, with Bader's analysis of an all-electron density by linearised augmented plane waves (LAPW), on the structure that was relaxed by PAW", "program": "The DFT code, after a first analysis in the DFT code", "known_error": "LAPW is used since a first analysis by PAW showed a very flat density between the atoms. There a small change of the density can create, remove or multiply the electrons outside the atoms, and the DFT code warns that even a small error or strain can change an atom's charge by over 1 e. We give no figure for LAPW's own error, and these values are for one functional, one volume and one k-mesh, and for its default basis. A larger basis can still change or remove a faint maximum."}, "notes": ["Sites are numbered by element in the order of the structure's list, and are given only where an element's atoms differ by 0.05 e or more.", "A Bader charge is not an oxidation state: in a salt it's usually smaller, and in an alloy it also counts how the atoms share the space.", "Our own script averages the atoms' charges, and gives any maximum of the density on a bond between two like atoms of a non-metal or metalloid to those atoms.", "Electrons between the atoms, as in an electride, count as an atom's unless the density has a maximum there."], "structure": {"cell": {"a": 3.111, "c": 14.558}, "sites": [["Mg", "1a", 0, 0, 0], ["Ti", "2g", 0, 0, 0.3327], ["Ti", "2h", "1/3", "2/3", 0.1793], ["In", "1d", "1/3", "2/3", 0.5], ["C", "2i", "2/3", "1/3", 0.2562]], "relaxed_in": "r²SCAN", "starting_structure": "a calculated one from the Open Quantum Materials Database"}, "values": {"mean_charges_e": {"Mg": 0.87, "Ti": 1.17, "In": -0.83, "C": -2.35}, "charges_of_unlike_sites_e": {"Ti1": 1.44, "Ti2": 0.89}, "mean_basin_volumes_Å3": {"Mg": 12.8, "Ti": 13.1, "In": 25.7, "C": 15.5}}, "ground_state": {"method": "r²SCAN", "program": "dft", "energy_above_hull_meV_per_atom": 21, "magnetic_order": "none"}, "notes_on_the_results": {"notes": ["LAPW finds under 0.02 electrons per formula unit in maxima of the density that belong to no atom, but a small change of the density could enlarge them.", "A run by PAW on the same build, with a cutoff of 700 eV, has 0.01 electrons per formula unit outside the atoms, and the same charges within 0.04 e."]}, "run_times": {"this_property": ["r²SCAN single point with Bader charges (8 atoms, 1,024 k-points): 89 s on 4 vCPUs (AMD EPYC).", "r²SCAN all-electron LAPW single point with Bader charges (8 atoms, 1,024 k-points): 6.8 min on 4 vCPUs (Intel Xeon).", "r²SCAN single point with Bader charges (8 atoms, 1,024 k-points, 700 eV cutoff): 31 s on 4 vCPUs (Intel Xeon).", "Together these used 35 vCPU-minutes."]}}